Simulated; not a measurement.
{"formula": "La6NiAu2", "space_group": "P2_1/c", "property": "plasma frequency and Fermi velocity", "method": {"name": "r²SCAN", "program": "The DFT code and BoltzTraP2 26.3.1", "known_error": "In our tests on 28 metals, its plasma frequencies missed the measured ones by 13% in the median and were mostly too high, most of all in the magnets Fe and FeSn, at 1.7 and 2.6 times the measured."}, "notes": ["BoltzTraP2 interpolated the bands from 5844 irreducible k-points. The sums over the Fermi surface are at 300 K, without spin–orbit coupling. The plasma frequency is Drude's, unscreened. All electrons are taken to have one mean free path λ, which isn't calculated. Correlations that make electrons heavier are left out.", "These are the figures of the magnetic order that is given, and can change much with that order."], "caution": "The crystal's structure or ground state is in some doubt; see the notes after the results.", "structure": {"cell": {"a": 7.079, "b": 7.489, "c": 12.393, "beta": 120.06}, "sites": [["La", "4e", 0.119, 0.0242, 0.2581], ["La", "4e", 0.2439, 0.6806, 0.0678], ["La", "4e", 0.3655, 0.1873, 0.0608], ["Ni", "2a", 0, 0, 0], ["Au", "4e", 0.322, 0.1047, 0.7705]], "relaxed_in": "r²SCAN", "starting_structure": "a calculated one from the Alexandria database"}, "values": {"plasma_frequency_eV": 1.73, "rms_fermi_velocity_1e5_m_per_s": 1.81, "resistivity_times_mean_free_path_1e-16_ohm_m2": 32.3, "lowest_plasma_frequency_eV": 1.59, "highest_plasma_frequency_eV": 1.85, "resistivity_times_mean_free_path_along_best_axis_1e-16_ohm_m2": 28.0, "resistivity_times_mean_free_path_along_worst_axis_1e-16_ohm_m2": 38.6, "spin_polarisation_of_current_percent": -2}, "ground_state": {"method": "r²SCAN", "program": "dft", "energy_above_hull_meV_per_atom": 43, "magnetic_order": "ferromagnetic", "kind_of_order_is_decided_in_this_method": false}, "notes_on_the_results": {"notes": ["The plasma frequency is 1.85 eV along b, 1.74 at 18° from c and 1.59 at 18° from the normal to the bc plane, with a root mean square of 1.73.", "The resistivity times λ is 28.0 × 10⁻¹⁶ Ω m² along b, 32.1 at 15° from c and 38.6 at 15° from the normal to the bc plane, with a harmonic mean of 32.3.", "The mean plasma frequency is 1.21 eV for the majority spin and 1.23 eV for the minority spin, which add in squares. In these sums the two spins have 0.58 and 0.52 states per eV and atom, with root-mean-square velocities of 1.75 and 1.87 × 10⁵ m/s. With one relaxation time, the current's spin polarisation is 2%, in favour of the minority spin.", "The remaining notes are on the crystal's structure and ground state.", "The magnetic order is undecided, since the lowest states are too close to rank with confidence. DFT often gives a metal weak moments that the real one lacks, so this one's may not be real."]}, "run_times": {"this_property": ["r²SCAN single point with band energies, 25 runs (18 atoms, 168 k-points, spin-polarised): from 1.9 min (bands at 45 k-points) to 15 min (bands at 531 k-points) on 16 vCPUs, summing to 3.1 h.", "BoltzTraP2, band interpolation and Boltzmann transport, 5 runs (18 atoms, 27 bands): from 4 s (45 irreducible k-points) to 36 s (2,108 irreducible k-points) on 4 vCPUs (AMD EPYC), summing to 55 s.", "BoltzTraP2, band interpolation and Boltzmann transport (18 atoms, 27 bands, 5,844 irreducible k-points): 4.5 min on 32 vCPUs (AMD EPYC).", "Together these used 52 vCPU-hours."]}}